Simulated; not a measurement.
{"material": "amorphous SiO₂/largely crystalline HfO₂ with an oxide layer of 75% Ge and 25% Gd", "family": "dipole layers between amorphous silica and largely crystalline hafnia", "design": {"dopant": "Gd", "codopant": "Ge", "share": 75}, "added_cations_1e14_per_cm2": {"Gd": 1.81, "Ge": 5.44}, "method": "Learned potentials made this structure. NEP89 quenched the two films, and PET-MAD relaxed them, and then, with every mass set to 25 u, melted the middle of the stack at 5000 K, held it at 3200 K for 4.5 ps, cooled it to 1400 K in 9 ps and then to 100 K, and relaxed it. r²SCAN in VASP at 420 eV (PAW, Γ point, dipole correction) then relaxed it for up to 12 steps, towards 0.12 eV/Å. Atoms tagged 0 stayed where the potentials put them, and those tagged 2 moved as one body. A threshold shift is the vacuum step of a blank, which is the same stack with a layer of HfO₂, less this stack's. The learned potential is poor for open 4f shells, so it melted Y in place of Gd, and only the DFT relaxation tells the two apart. There Gd is trivalent, with its 4f electrons held in the core, so their levels are left out of the gap. Our DFT code has no PAW file of Eu, Gd or Yb with 4f in the core, so VASP calculated these cells. The undoped ones are our DFT code's.", "check_against_measurements": "This method missed its check: for six elements, differences between mean shifts were 0.32 V off, where 0.25 was allowed and predicting no change gives 0.44. That supports a large change's direction, and not its size. The other quantities are unchecked. Measured with Gd alone, in other stacks: about −0.35 V from a cap of unknown dose, though +0.11 V without the gate's silicon overlayer (Caraveo-Frescas et al., Applied Physics Letters, 2012). No measured shift was compared for Ge.", "limits": "There is no silicon channel, gate metal or fixed charge, and the layer was put at the interface by hand. The potentials have no explicit long-range electrostatics. PET-MAD's energies favour large dipoles more than r²SCAN's do, so it probably exaggerates differences between layers. The slab's free faces can set its gap. The melt's height is fixed by an assumed volume for each oxide, which the added thickness mostly repeats.", "note": "This is one small glass. Its step scatters from glass to glass by 0.6 to 1.2 V, depending on the layer, so only the mean of many is a prediction. A state's shares are of its weight inside VASP's PAW spheres, and another division would give other shares.", "zero_of_the_shifts": "The blank only adds HfO₂ to HfO₂, which should shift nothing, yet its vacuum step lies 0.26 ± 0.05 V from that of the stack with no layer, for an unknown cause. So the zero of these shifts is unsure by about that much, and those from the blank were mostly more negative than the measured ones. This layer's mean shift is negative from the blank and positive from the stack with no layer, so the calculation doesn't show which way it moves a threshold.", "threshold_shift_of_all_cells_V": {"mean": -0.176, "standard_error": 0.08, "cells": 125, "mean_from_the_stack_with_no_layer": 0.092}, "r2SCAN": {"vacuum_step_hafnia_less_silica_eV": -0.706, "slab_gap_eV": 3.54, "highest_filled_state_shares": {"O": 0.94, "Si": 0.0, "Hf": 0.06, "Ge": 0.0, "Gd": 0.0}, "lowest_empty_state_shares": {"O": 0.51, "Si": 0.14, "Hf": 0.03, "Ge": 0.29, "Gd": 0.04}, "threshold_shift_V": -0.349, "largest_force_left_eV_per_angstrom": 0.077, "dopants": {"Gd": {"effective_coordination_number": 4.87, "oxygen_bond_angstrom": 2.269, "share_of_its_oxygens_on_Si": 0.5, "share_of_its_oxygens_on_Hf": 0.6}, "Ge": {"effective_coordination_number": 4.3, "oxygen_bond_angstrom": 1.79, "share_of_its_oxygens_on_Si": 0.46, "share_of_its_oxygens_on_Hf": 0.54}}, "Si_O_Si_bridges": 37, "oxygens_on_one_Si": 21, "O_O_bonds": 0}, "structure_from_the_learned_potentials": {"cell_angstrom": [10.5, 10.5, 29.0], "elements": "O Si O O O Si Si Si Si O O Si O O Si O O Si O O O Si O O O O O Si Si Si O O O O O Si O Si O Si O O O Si Si O O O Si Si O O Si O Si O O O O O O Si O O Si O O O O O O Si Hf O O Hf O Hf O Hf O O Hf O Hf O O O O O Hf Hf Hf O O Hf O O O Hf O Hf O Hf O O O O Hf Hf Hf Hf O Hf O O O Hf O O O O O Hf O Hf O O O O Hf O O O O Hf O O O O O Hf O O Ge O O Ge Ge O Ge O Gd O Ge O Ge Gd O O O O O O O O O", "tags": "00010110100001111010110111100011010001011100000110011110100001100101011122221121112222111111222122112222111122111222211221212211111221112122221111111111111111111111111", "positions_angstrom": [[9.705, 2.914, 5.221], [5.353, 4.503, 6.632], [2.316, 9.972, 5.745], [6.041, 3.569, 10.459], [0.91, 6.389, 7.561], [9.487, 4.51, 10.789], [8.766, 9.69, 10.67], [0.956, 6.766, 5.962], [5.883, 7.623, 16.358], [6.154, 0.969, 7.827], [7.594, 1.298, 5.659], [10.492, 2.656, 8.371], [0.578, 3.699, 7.275], [9.526, 0.004, 9.555], [3.906, 1.578, 11.385], [4.049, 7.912, 11.074], [4.026, 0.001, 11.728], [9.18, 1.547, 5.997], [5.519, 9.858, 9.762], [6.654, 5.392, 6.252], [2.363, 1.948, 11.753], [2.076, 7.009, 14.013], [1.204, 1.643, 8.749], [1.176, 6.489, 15.225], [5.203, 7.085, 14.935], [2.415, 5.173, 9.843], [10.349, 1.596, 12.322], [7.882, 5.614, 7.258], [3.874, 9.891, 6.282], [2.011, 6.292, 8.747], [0.15, 4.592, 11.928], [8.126, 8.339, 10.241], [5.508, 2.968, 6.114], [6.108, 9.047, 12.264], [10.183, 0.298, 5.648], [0.75, 9.684, 6.211], [4.953, 0.424, 5.579], [7.951, 6.881, 9.562], [9.308, 1.839, 7.596], [4.95, 9.241, 11.19], [1.221, 10.348, 10.71], [6.522, 6.197, 9.978], [0.666, 5.363, 5.139], [6.073, 1.426, 6.261], [3.725, 6.947, 6.444], [9.153, 5.271, 6.413], [5.13, 4.514, 8.253], [1.526, 7.469, 9.8], [1.26, 0.802, 12.081], [10.303, 4.247, 5.954], [4.221, 5.457, 5.987], [9.928, 3.422, 9.671], [0.671, 0.122, 9.183], [0.958, 3.639, 14.353], [6.284, 4.689, 9.358], [3.804, 10.355, 7.846], [1.605, 0.012, 13.46], [2.442, 7.147, 5.508], [4.506, 8.368, 6.207], [0.769, 9.697, 7.844], [0.193, 8.203, 5.745], [10.107, 6.171, 15.642], [2.22, 9.98, 16.102], [7.91, 7.113, 7.908], [4.909, 0.551, 8.796], [2.883, 8.366, 14.316], [7.689, 4.542, 8.479], [4.282, 1.684, 9.794], [3.37, 6.848, 8.041], [4.729, 2.501, 12.502], [9.186, 5.979, 10.127], [2.688, 9.941, 14.567], [0.987, 6.512, 23.423], [0.979, 2.51, 21.855], [0.987, 5.036, 22.039], [4.485, 1.258, 23.435], [0.599, 9.21, 18.042], [7.833, 2.222, 16.022], [2.736, 5.362, 23.855], [0.516, 2.128, 19.848], [6.064, 4.95, 12.953], [0.133, 1.256, 16.61], [6.234, 3.922, 22.329], [6.237, 0.11, 23.861], [0.983, 1.255, 23.434], [7.983, 10.289, 22.04], [6.222, 3.813, 20.213], [4.548, 4.154, 18.338], [2.384, 4.68, 16.752], [8.913, 2.859, 14.202], [6.485, 4.952, 18.391], [4.696, 2.681, 19.764], [7.985, 6.511, 23.425], [4.482, 7.759, 21.847], [0.985, 10.29, 22.033], [2.548, 6.678, 11.257], [2.734, 2.552, 23.809], [7.98, 2.512, 21.849], [6.053, 6.625, 19.634], [1.229, 3.182, 16.235], [6.237, 7.801, 23.802], [7.984, 1.26, 23.433], [4.486, 10.286, 22.046], [2.735, 3.92, 22.333], [9.428, 1.011, 19.744], [1.941, 1.102, 18.773], [6.566, 6.302, 16.952], [9.363, 5.58, 14.308], [6.235, 9.173, 22.331], [9.734, 9.176, 22.319], [4.295, 2.338, 14.66], [2.588, 4.904, 18.627], [7.89, 0.813, 17.359], [4.486, 6.506, 23.43], [2.729, 7.804, 23.8], [9.727, 2.556, 23.811], [7.981, 7.761, 21.84], [1.121, 8.002, 19.609], [2.787, 9.044, 20.175], [9.736, 5.367, 23.853], [4.484, 5.035, 22.04], [1.243, 7.203, 12.651], [9.735, 7.807, 23.79], [4.573, 8.051, 19.511], [4.482, 2.508, 21.85], [2.734, 9.172, 22.325], [5.779, 1.159, 19.24], [0.737, 3.494, 18.309], [0.723, 6.06, 19.016], [6.831, 8.835, 15.781], [7.898, 7.601, 19.766], [9.736, 0.112, 23.851], [6.235, 5.36, 23.853], [9.752, 8.459, 20.264], [3.281, 5.968, 13.39], [7.581, 0.308, 19.283], [2.73, 0.11, 23.854], [6.361, 9.144, 20.222], [7.984, 5.039, 22.038], [0.987, 7.761, 21.836], [6.232, 2.553, 23.804], [9.733, 3.924, 22.334], [2.823, 2.1, 15.882], [10.036, 4.92, 16.748], [8.802, 1.292, 13.121], [7.498, 3.589, 17.33], [4.118, 0.2, 14.397], [1.326, 0.196, 17.407], [4.891, 5.571, 14.134], [8.67, 10.135, 12.151], [6.572, 3.45, 12.121], [4.921, 8.238, 17.545], [6.264, 10.076, 14.084], [8.275, 4.026, 11.762], [9.959, 4.865, 18.652], [9.454, 7.504, 16.143], [10.028, 4.167, 13.533], [8.963, 9.486, 16.477], [9.816, 3.838, 20.168], [8.02, 9.01, 18.386], [8.442, 5.773, 18.956], [8.403, 0.399, 14.621], [3.084, 6.734, 19.217], [7.173, 1.77, 12.51], [6.092, 1.76, 15.244], [2.731, 3.519, 20.174], [4.658, 4.2, 15.134]]}, "structure_after_r2SCAN": {"cell_angstrom": [10.5, 10.5, 29.0], "elements": "O Si O O O Si Si Si Si O O Si O O Si O O Si O O O Si O O O O O Si Si Si O O O O O Si O Si O Si O O O Si Si O O O Si Si O O Si O Si O O O O O O Si O O Si O O O O O O Si Hf O O Hf O Hf O Hf O O Hf O Hf O O O O O Hf Hf Hf O O Hf O O O Hf O Hf O Hf O O O O Hf Hf Hf Hf O Hf O O O Hf O O O O O Hf O Hf O O O O Hf O O O O Hf O O O O O Hf O O Ge O O Ge Ge O Ge O Gd O Ge O Ge Gd O O O O O O O O O", "tags": "00010110100001111010110111100011010001011100000110011110100001100101011122221121112222111111222122112222111122111222211221212211111221112122221111111111111111111111111", "positions_angstrom": [[9.705, 2.914, 5.221], [5.353, 4.503, 6.632], [2.316, 9.972, 5.745], [6.106, 3.555, 10.442], [0.91, 6.389, 7.561], [9.565, 4.552, 10.773], [8.75, 9.72, 10.688], [0.956, 6.766, 5.962], [6.322, 7.651, 16.301], [6.154, 0.969, 7.827], [7.594, 1.298, 5.659], [10.492, 2.656, 8.371], [0.578, 3.699, 7.275], [9.602, 0.005, 9.624], [4.034, 1.642, 11.376], [4.044, 7.94, 11.054], [4.115, 0.054, 11.703], [9.18, 1.547, 5.997], [5.53, 9.848, 9.736], [6.654, 5.392, 6.252], [2.491, 2.032, 11.678], [2.369, 7.082, 14.012], [1.204, 1.643, 8.749], [1.533, 6.652, 15.301], [5.513, 7.154, 14.924], [2.432, 5.155, 9.817], [10.506, 1.582, 12.219], [7.882, 5.614, 7.258], [3.874, 9.891, 6.282], [2.011, 6.292, 8.747], [0.268, 4.657, 11.88], [8.149, 8.36, 10.236], [5.508, 2.968, 6.114], [6.162, 9.006, 12.211], [10.183, 0.298, 5.648], [0.75, 9.684, 6.211], [4.953, 0.424, 5.579], [7.971, 6.898, 9.564], [9.308, 1.839, 7.596], [4.979, 9.246, 11.177], [1.38, 10.355, 10.666], [6.543, 6.199, 9.974], [0.666, 5.363, 5.139], [6.073, 1.426, 6.261], [3.725, 6.947, 6.444], [9.153, 5.271, 6.413], [5.13, 4.514, 8.253], [1.542, 7.447, 9.832], [1.443, 0.84, 12.008], [10.303, 4.247, 5.954], [4.221, 5.457, 5.987], [9.967, 3.447, 9.661], [0.727, 0.116, 9.187], [1.316, 3.756, 14.318], [6.294, 4.691, 9.352], [3.804, 10.355, 7.846], [1.858, 0.091, 13.389], [2.442, 7.147, 5.508], [4.506, 8.368, 6.207], [0.769, 9.697, 7.844], [0.193, 8.203, 5.745], [10.49, 6.228, 15.707], [2.526, 10.049, 15.95], [7.91, 7.113, 7.908], [4.909, 0.551, 8.796], [3.197, 8.451, 14.145], [7.689, 4.542, 8.479], [4.354, 1.722, 9.772], [3.37, 6.848, 8.041], [4.88, 2.547, 12.495], [9.228, 6.011, 10.105], [3.01, 10.021, 14.425], [1.567, 6.569, 23.34], [1.558, 2.567, 21.772], [1.566, 5.092, 21.956], [5.065, 1.315, 23.352], [1.137, 9.318, 17.999], [8.242, 2.244, 16.022], [3.316, 5.419, 23.772], [1.118, 2.204, 19.781], [6.209, 5.093, 12.795], [0.619, 1.44, 16.606], [6.814, 3.978, 22.246], [6.816, 0.167, 23.778], [1.563, 1.312, 23.352], [8.562, 10.346, 21.958], [6.769, 3.89, 20.142], [5.099, 4.198, 18.264], [2.917, 4.801, 16.657], [9.217, 2.978, 14.152], [7.017, 5.025, 18.348], [5.256, 2.747, 19.703], [8.565, 6.568, 23.342], [5.061, 7.816, 21.764], [1.565, 10.347, 21.95], [2.606, 6.644, 11.246], [3.313, 2.609, 23.726], [8.56, 2.568, 21.766], [6.623, 6.707, 19.547], [1.708, 3.322, 16.201], [6.817, 7.858, 23.72], [8.564, 1.317, 23.35], [5.066, 10.343, 21.963], [3.315, 3.977, 22.25], [10.04, 1.083, 19.678], [2.515, 1.189, 18.685], [6.991, 6.306, 16.854], [9.734, 5.696, 14.353], [6.814, 9.23, 22.248], [10.314, 9.233, 22.236], [4.738, 2.326, 14.684], [3.162, 4.977, 18.543], [8.423, 0.882, 17.368], [5.065, 6.563, 23.347], [3.308, 7.861, 23.717], [10.307, 2.613, 23.728], [8.56, 7.818, 21.757], [1.684, 8.081, 19.534], [3.352, 9.108, 20.107], [10.316, 5.423, 23.77], [5.064, 5.092, 21.957], [1.417, 7.175, 12.715], [10.315, 7.864, 23.707], [5.129, 8.109, 19.473], [5.061, 2.564, 21.767], [3.313, 9.229, 22.242], [6.382, 1.241, 19.251], [1.368, 3.602, 18.274], [1.28, 6.157, 18.936], [7.304, 8.818, 15.688], [8.467, 7.668, 19.704], [10.316, 0.169, 23.768], [6.815, 5.417, 23.77], [10.324, 8.513, 20.192], [3.522, 6.006, 13.412], [8.169, 0.378, 19.286], [3.31, 0.166, 23.771], [6.929, 9.2, 20.164], [8.564, 5.096, 21.955], [1.567, 7.818, 21.754], [6.812, 2.609, 23.721], [10.313, 3.98, 22.251], [3.254, 2.164, 15.869], [10.532, 4.909, 16.726], [8.999, 1.426, 13.097], [7.994, 3.656, 17.277], [4.456, 0.259, 14.287], [1.812, 0.324, 17.334], [5.157, 5.652, 14.104], [8.615, 10.232, 12.151], [6.687, 3.521, 12.097], [5.429, 8.316, 17.505], [6.637, 10.051, 13.999], [8.367, 4.044, 11.709], [10.517, 4.944, 18.624], [9.801, 7.466, 16.361], [10.36, 4.276, 13.555], [9.454, 9.539, 16.426], [10.388, 3.89, 20.101], [8.572, 9.101, 18.36], [8.983, 5.837, 18.9], [8.787, 0.496, 14.602], [3.652, 6.796, 19.152], [7.309, 1.876, 12.62], [6.466, 1.718, 15.377], [3.305, 3.599, 20.108], [5.104, 4.211, 15.027]]}, "run_times": ["melt and quench of 2 cells with the learned potential PET-MAD, 64 runs (167 atoms): 2,115 to 6,260 s each on 4 vCPUs (AMD EPYC, Intel Xeon).", "r²SCAN relaxation in VASP, 127 runs (167 atoms): 898 to 16,058 s each on 16 vCPUs (AMD EPYC, Intel Xeon).", "HSE06 single point in VASP, 4 runs (167 atoms): 1,691 to 2,529 s each on 16 vCPUs (AMD EPYC).", "r²SCAN relaxation in VASP, with no result as it passed its time limit: 24,004 s on 16 vCPUs (AMD EPYC)."]}